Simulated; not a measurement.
{"formula": "YRh2Ga5", "space_group": "Immm", "property": "Bader charges", "method": {"name": "r²SCAN, with Bader's analysis of the density", "program": "our DFT code", "known_error": "In our tests on over 100 crystals, our DFT code's and VASP's mean charges of an element differed by 0.01 e in the median, and by about 0.3 e at most, in perchlorates, where our DFT code's match a calculation with all the electrons."}, "notes": ["A Bader charge is not an oxidation state: in a salt it's usually smaller, and in an alloy it also counts how the atoms share the space.", "Our own script averages the atoms' charges, and gives any maximum of the density on a bond between two like atoms of a non-metal or metalloid to those atoms.", "Electrons between the atoms, as in an electride, count as an atom's unless the density has a maximum there."], "values": {"mean_charges_e": {"Y": 1.75, "Rh": -1.19, "Ga": 0.13}, "mean_basin_volumes_Å3": {"Y": 16.8, "Rh": 20.8, "Ga": 16.0}}, "structure": {"cell": {"a": 3.898, "b": 7.146, "c": 9.938}, "sites": [["Y", "2a", 0, 0, 0], ["Rh", "4j", 0.5, 0, 0.2581], ["Ga", "2d", 0.5, 0, 0.5], ["Ga", "8l", 0, 0.1959, 0.3547]], "relaxed_in": "r²SCAN", "starting_structure": "a calculated one from the Alexandria database"}, "ground_state": {"method": "r²SCAN", "program": "our DFT code", "energy_above_hull_meV_per_atom": 127, "magnetic_order": "none"}, "run_times": {"this_property": ["Our DFT code, r²SCAN single point with Bader charges (8 atoms, 640 k-points): 45 s on 4 vCPUs (Intel Xeon)."]}}